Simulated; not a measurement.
{"formula": "AgAsSe2", "space_group": "R-3m", "property": "surface energy and band edges", "of": {"face": "(1 1 -2 6)", "termination": "Se, with AgAs at 0.79 Å beneath it as cut"}, "method": {"name": "r²SCAN on a slab", "program": "dft"}, "notes": ["The cut parts a slightly buckled plane of atoms, and a face that ends in the whole plane can have very different values.", "The cut breaks 11.7 Ag–Se (2.83 Å) and 7.8 As–Se (2.73 Å) bonds per nm², for the two new faces together.", "The slab is bare and stoichiometric. A learned potential (PET-OMat) chose its cut and starting positions, from which r²SCAN relaxed it, with its middle held.", "The remaining notes are on the crystal's structure and ground state.", "A real form can lie above another if it is made at high pressure or temperature. DFT can also misrank two forms, as r²SCAN puts rutile above anatase, and hcp Co above bcc.", "r²SCAN puts Cu's and Ag's filled d levels too high, so such a compound's gap is typically 0.6 to 1.1 eV too narrow, and can close."], "caution": "Some of these results are doubtful; see the notes after them.", "structure": {"cell": {"a": 3.893, "c": 19.609}, "sites": [["Ag", "3a", 0, 0, 0], ["As", "3b", 0, 0, 0.5], ["Se", "6c", 0, 0, 0.2455]], "relaxed_in": "r²SCAN", "starting_structure": "a measured one from the Crystallography Open Database", "slab": {"atoms": 40, "thickness_A": 16.7, "surface_cell": {"a": 6.74, "b": 7.93, "gamma": 73.5}}}, "values": {"surface_energy_J_per_m2": null, "ionisation_energy_eV": null, "electron_affinity_eV": null}, "ground_state": {"method": "r²SCAN", "program": "dft", "energy_above_hull_meV_per_atom": 69, "magnetic_order": "none"}, "notes_on_the_results": {"notes": ["More than 3.5 Å below the face, neighbouring atoms move 1.1 Å against each other as the slab relaxes, so it may no longer be a piece of this crystal. So its figures are unreliable, and none is given as a value.", "The remaining notes are on the crystal's structure and ground state.", "The crystal lies 69 meV per atom above another structure of this formula, one built by analogy with a form of AgAsS₂, in space group R-3."], "on_the_method": {"known_error": "None applies, since it gives no value."}}, "run_times": {"this_property": ["The learned potential PET-OMat, first guess at the structure, which DFT may not use (4 atoms): 13 s on 4 vCPUs (Intel Xeon).", "The learned potential PET-OMat, screening and relaxations of candidate slabs, 4 runs (at most 128 atoms): from 41 s (1 face) to 2.2 min (13 faces) on 16 vCPUs (AMD EPYC), summing to 5.0 min.", "r²SCAN relaxation in a fixed cell, 9 runs (cell with vacuum): from 30 s (28 atoms, 16 k-points, 5 steps) to 3.4 min (40 atoms, 12 k-points, 12 steps) on 16 vCPUs (Intel Xeon), summing to 13 min.", "r²SCAN single point, 8 runs (cell with vacuum): from 38 s (24 atoms, 32 k-points) to 1.8 min (40 atoms, 72 k-points) on 16 vCPUs (Intel Xeon), summing to 7.9 min.", "r²SCAN single point, 5 runs: from 24 s (4 atoms, 416 k-points) to 2.0 min (4 atoms, 2,448 k-points) on 4 vCPUs (Intel Xeon), summing to 4.9 min.", "r²SCAN single point with band energies, 4 runs (cell with vacuum): from 56 s (32 atoms, 32 k-points, bands at 26 k-points) to 2.7 min (40 atoms, 72 k-points, bands at 20 k-points) on 16 vCPUs (Intel Xeon), summing to 6.8 min.", "r²SCAN single point with band energies, 2 runs (4 atoms, bands at 1 k-point): 7 s (196 k-points) and 8 s (256 k-points) on 4 vCPUs (Intel Xeon).", "HSE06 single point with band energies (4 atoms, 196 k-points, bands at 8 k-points): 17 s on 16 vCPUs (AMD EPYC).", "HSE06 single point, 3 runs: from 10 s (4 atoms, 196 k-points) to 2.5 min (24 atoms, 15 k-points, cell with vacuum) on 16 vCPUs, summing to 4.9 min.", "Together these used 10 vCPU-hours.", "These runs were for 4 cuts of its faces together."]}}